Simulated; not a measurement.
{"formula": "RaTe2O6", "space_group": "Cmcm", "property": "electric field gradients and quadrupole couplings", "method": {"name": "r²SCAN", "program": "dft", "known_error": "In our tests on 74 crystals, 83 quadrupole couplings of various elements lay typically 10% from the measured ones, and within 25% four times in five, though small ones can be far off."}, "notes": ["The gradients are for atoms at rest. Vzz is the tensor's principal value of largest size. A coupling is the size of eQVzz/h, for the isotope's tabulated quadrupole moment Q (Stone, IAEA, INDC(NDS)-0833, 2021). A site's number counts its element's sites in the structure's order.", "Spin–orbit coupling is left out, which can move the gradients at and beside Te. In our tests it moved some heavy elements' by next to nothing, and Bi's in Bi₂Se₃ by over half.", "We haven't compared a gradient at Ra with measurement, so the known error doesn't cover it.", "The remaining notes are on the crystal's structure and ground state.", "Nearly all the compounds of Ra from which the hull is built are copies of like elements' compounds, so a missing competing phase is likelier than usual.", "The gap in r²SCAN is typically 20 to 30% too narrow, by our tests."], "values": {"sites": {"Ra": {"Vzz_1e21_V_per_m2": -20.6, "asymmetry": 0.03}, "Te1": {"Vzz_1e21_V_per_m2": 14.3, "asymmetry": 0.12}, "Te2": {"Vzz_1e21_V_per_m2": -72.0, "asymmetry": 0.02}, "O1": {"Vzz_1e21_V_per_m2": 13.6, "asymmetry": 0.05, "Vzz_axis": "along b (towards a neighbouring Te)", "isotope": "17O", "quadrupole_coupling_size_MHz": 8.44, "highest_NQR_line_MHz": 2.53}, "O2": {"Vzz_1e21_V_per_m2": 14.4, "asymmetry": 0.27, "Vzz_axis": "along c", "isotope": "17O", "quadrupole_coupling_size_MHz": 8.9, "highest_NQR_line_MHz": 2.63}, "O3": {"Vzz_1e21_V_per_m2": 11.3, "asymmetry": 0.55, "Vzz_axis": "at 13° to its shortest bond (to Te)", "isotope": "17O", "quadrupole_coupling_size_MHz": 7.02, "highest_NQR_line_MHz": 2.0}}}, "structure": {"cell": {"a": 5.632, "b": 13.166, "c": 7.372}, "sites": [["Ra", "4c", 0, 0.2806, 0.25], ["Te", "4a", 0, 0, 0], ["Te", "4c", 0, 0.5832, 0.25], ["O", "4c", 0, 0.7221, 0.25], ["O", "4c", 0, 0.9525, 0.25], ["O", "16h", 0.2355, 0.1023, 0.0461]], "relaxed_in": "r²SCAN", "starting_structure": "a guess, made by putting other elements into another crystal's structure, with its cell estimated from like compounds, by learned potentials and a fit to DFT's volumes"}, "ground_state": {"method": "r²SCAN", "program": "dft", "energy_above_hull_meV_per_atom": 0, "magnetic_order": "none"}, "notes_on_the_results": {"notes": ["By Löwdin's projections, O1's p orbital along the axis of Vzz holds 1.42 electrons, and the two across it 1.78 each on average; O2's p orbital along the axis of Vzz holds 1.45 electrons, and the two across it 1.83 each on average; O3's p orbital along the axis of Vzz holds 1.47 electrons, and the two across it 1.78 each on average. These counts move charge from anions to cations, so they compare only between sites with like neighbours, and to about 0.03 electron. In our tests such counts followed large changes of a gradient, but not always those of about 10%."]}, "run_times": {"this_property": ["r²SCAN single point with electric field gradients (18 atoms, 160 k-points): 64 s on 4 vCPUs (Intel Xeon).", "r²SCAN single point (18 atoms, 160 k-points): 69 s on 4 vCPUs (Intel Xeon).", "Together these used 8.9 vCPU-minutes."]}}